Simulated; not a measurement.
{"formula": "SrCu4As2", "space_group": "R-3m", "property": "surface energy and work function", "of": {"face": "(1 0 -1 4)", "termination": "Cu, with Cu at 0.57 Å and SrAs2 at 1.30 Å beneath it as cut"}, "method": {"name": "r²SCAN on a slab", "program": "dft", "known_error": "In our r²SCAN tests, work functions were 0.2 eV too low on average and up to 0.7 (37 faces of 16 crystals), and five elements' mean surface energies within 21% of measurement; compounds' are untested."}, "notes": ["Those differ slightly, which adds to the error of any difference between the runs, and can by itself fail a check.", "The surface stress is rough: in our test on one face of a metal, it went from 0.8 to 1.9 N/m with the mesh and the thickness.", "The cut breaks 15.7 Cu–As (2.46 to 2.77 Å), 10.4 Cu–Cu (2.55 to 2.62 Å) and 5.2 Sr–As (3.14 Å) bonds per nm², for the two new faces together.", "The slab is bare and stoichiometric. A learned potential (PET-OMat) chose its cut and starting positions, from which r²SCAN relaxed it, with its middle held. A reconstruction may have been missed, and no other thickness was tried."], "values": {"surface_energy_J_per_m2": 0.74, "work_function_eV": 3.75, "tensile_surface_stress_averaged_over_directions_N_per_m": 0.5, "outer_atoms_move_out_from_slab_middle_A": {"Cu": -0.47}}, "structure": {"cell": {"a": 4.159, "c": 23.598}, "sites": [["Sr", "3a", 0, 0, 0], ["Cu", "6c", 0, 0, 0.1447], ["Cu", "6c", 0, 0, 0.4412], ["As", "6c", 0, 0, 0.2476]], "relaxed_in": "r²SCAN", "starting_structure": "a measured one from the Crystallography Open Database", "slab": {"atoms": 28, "thickness_A": 12.3, "surface_cell": {"a": 4.16, "b": 9.22, "gamma": 90.0}}}, "ground_state": {"method": "r²SCAN", "program": "dft", "energy_above_hull_meV_per_atom": 28, "magnetic_order": "none"}, "run_times": {"this_property": ["The learned potential PET-OMat, first guess at the structure, which DFT may not use (7 atoms): 15 s on 4 vCPUs (AMD EPYC).", "The learned potential PET-OMat, screening and relaxations of candidate slabs, 3 runs (at most 112 atoms): from 33 s (1 face) to 5.6 min (13 faces) on 16 vCPUs (AMD EPYC), summing to 7.4 min.", "r²SCAN relaxation in a fixed cell, 4 runs (cell with vacuum): from 12 s (14 atoms, 81 k-points, 4 steps) to 55 s (28 atoms, 36 k-points, 5 steps) on 16 vCPUs (AMD EPYC), summing to 2.6 min.", "r²SCAN single point, 3 runs: from 43 s (28 atoms, 78 k-points, cell with vacuum) to 1.8 min (14 atoms, 936 k-points) on 16 vCPUs (AMD EPYC), summing to 3.6 min.", "r²SCAN single point, 4 runs: from 28 s (14 atoms, 169 k-points, cell with vacuum) to 2.1 min (7 atoms, 1,729 k-points) on 4 vCPUs (AMD EPYC), summing to 5.8 min.", "r²SCAN single point (28 atoms, 104 k-points, cell with vacuum): 1.9 min on 16 vCPUs (AMD EPYC).", "Together these used 4.5 vCPU-hours.", "These runs were for 4 cuts of its faces together."]}}